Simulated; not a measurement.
{"formula": "C22H32N4O4", "space_group": "P-1", "property": "refractive index and optical absorption", "method": {"name": "r²SCAN+rVV10 by independent particles, moved to HSE06's gap, without excitons, local fields, phonons or spin–orbit coupling", "program": "dft", "known_error": "In our tests on three crystals of molecules or rare-gas atoms the refractive index was 6 to 9% too high, partly because their relaxed cells are denser than the measured ones."}, "notes": ["Local fields, which are strong in a molecule or a molecular ion, would lower the index most along its bonds, and can halve the birefringence, though they hardly changed a carbonate's.", "The onsets rest on HSE06's gap, which is too narrow in such crystals, and leave out excitons, which lower a real edge and so take back much of that error, or reverse it. In our two tests, that gap lay 0.3 and 0.4 eV above the measured edge of absorption.", "Coordinates of k are in the reciprocal axes of the conventional cell.", "The remaining notes are on the crystal's structure and ground state.", "In a crystal of molecules, the gap in r²SCAN+rVV10 was typically 35 to 45% narrower than by G₀W₀ in our tests."], "values": {"refractive_index_at_long_wavelengths": 1.71, "electronic_permittivity": 2.92, "refractive_index_at_589_nm": 1.75, "refractive_index_at_589_nm_by_polarisation": {"at 27° from c": 1.55, "at 26° from a": 1.78, "at 28° from b": 1.89}, "birefringence_at_long_wavelengths": 0.29, "birefringence_at_589_nm": 0.337, "abbe_number": 24, "onset_of_direct_absorption_at_1_per_μm_eV": 4.32, "onset_above_band_gap_eV": 0.0, "onset_of_direct_absorption_at_10_per_μm_eV": 4.46, "direct_absorption_at_589_nm_per_μm": 0, "efficiency_of_an_ideal_solar_cell_0.5_μm_thick_by_direct_absorption_percent": 0.0}, "structure": {"cell": {"a": 4.97, "b": 8.796, "c": 12.317, "alpha": 105.65, "beta": 91.33, "gamma": 89.87}, "sites": [["C", "2i", 0.0477, 0.366, 0.3183], ["C", "2i", 0.0898, 0.8737, 0.8204], ["C", "2i", 0.0774, 0.808, 0.4448], ["C", "2i", 0.1302, 0.7158, 0.7666], ["C", "2i", 0.1299, 0.0462, 0.2106], ["C", "2i", 0.1837, 0.6435, 0.3999], ["C", "2i", 0.2653, 0.2867, 0.3503], ["C", "2i", 0.3048, 0.128, 0.2972], ["C", "2i", 0.3482, 0.3596, 0.0071], ["C", "2i", 0.352, 0.5116, 0.1028], ["C", "2i", 0.3881, 0.3961, 0.8946], ["H", "2i", 0.1414, 0.1873, 0.552], ["H", "2i", 0.1998, 0.4398, 0.6233], ["H", "2i", 0.1493, 0.8805, 0.3919], ["H", "2i", 0.1598, 0.8575, 0.53], ["H", "2i", 0.1591, 0.2955, 0.0055], ["H", "2i", 0.2265, 0.9367, 0.8873], ["H", "2i", 0.1836, 0.5869, 0.0915], ["H", "2i", 0.2194, 0.4703, 0.8804], ["H", "2i", 0.2164, 0.1899, 0.8013], ["H", "2i", 0.3027, 0.655, 0.7899], ["H", "2i", 0.3419, 0.8476, 0.1776], ["H", "2i", 0.3258, 0.485, 0.1836], ["H", "2i", 0.4137, 0.274, 0.7279], ["H", "2i", 0.4017, 0.3477, 0.4175], ["H", "2i", 0.4753, 0.0669, 0.3221], ["H", "2i", 0.5108, 0.281, 0.0199], ["O", "2i", 0.1603, 0.8924, 0.157], ["O", "2i", 0.4294, 0.6196, 0.3912], ["N", "2i", -0.0029, 0.5279, 0.3691], ["N", "2i", 0.3945, 0.2479, 0.8031]], "relaxed_in": "r²SCAN+rVV10", "starting_structure": "a measured one from the Crystallography Open Database"}, "ground_state": {"method": "r²SCAN+rVV10", "program": "dft", "energy_above_hull_meV_per_atom": 117, "magnetic_order": "none"}, "notes_on_the_results": {"notes": ["Every transition is moved up by 0.81 eV, which makes the least direct gap 4.32 eV, as in HSE06. That is also its band gap, to within 0.02 eV.", "The transition across r²SCAN+rVV10's least direct gap, at the zone-boundary point k = (0, 0.5, 0), is weak: its Kane energy 2|p|²/m is 0.63 eV, as a mean over polarisations. The first transition at that point whose mean Kane energy is 1 eV or more lies 0.42 eV higher.", "Some polarisation reaches 1 per μm at 4.32 eV, and at 4.67 eV all of them do, a spread of 0.36 eV. The first polarisation lies at 43° from b and the last at 40° from c, 84° apart.", "Up to 11 eV, the mean ε₂, smoothed by 0.1 eV, has peaks of 4.1 at 4.8 eV, 3.2 at 6.1 eV, 1.1 at 6.9 eV and 1.1 at 8.1 eV.", "The remaining notes are on the crystal's structure and ground state.", "Its volume ends 5% smaller than in the measured structure from which it began. The calculation leaves out thermal and zero-point expansion."]}, "run_times": {"this_property": ["HSE06 single point with band energies (62 atoms, 12 k-points, bands at 5 k-points): 28 s on 16 vCPUs (AMD EPYC).", "r²SCAN+rVV10 single point with independent-particle optics (62 atoms, 36 k-points, 18-point k-mesh for the optics, 218 bands, k·p interpolation between the k-points): 33 s on 16 vCPUs (AMD EPYC).", "r²SCAN+rVV10 single point with independent-particle optics (62 atoms, 36 k-points, 1 k-point for the optics, 89 empty bands): 35 s on 16 vCPUs (AMD EPYC).", "Together these used 26 vCPU-minutes."]}}